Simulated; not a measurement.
{"formula": "Li5AlCl8", "space_group": "Cmmm", "property": "Bader charges", "method": {"name": "r²SCAN, with Bader's analysis of the density", "program": "our DFT code", "known_error": "In our tests on over 100 crystals, our DFT code's and VASP's mean charges of an element differed by 0.01 e in the median, and by about 0.3 e at most, in perchlorates, where our DFT code's match a calculation with all the electrons."}, "notes": ["A Bader charge is not an oxidation state: in a salt it's usually smaller, and in an alloy it also counts how the atoms share the space.", "Our own script averages the atoms' charges, and gives any maximum of the density on a bond between two like atoms of a non-metal or metalloid to those atoms.", "The remaining notes are on the crystal's structure and ground state.", "The gap of a halide in r²SCAN is typically 25 to 35% too narrow, by our tests."], "structure": {"cell": {"a": 7.234, "b": 10.156, "c": 7.214}, "sites": [["Li", "2a", 0, 0, 0], ["Li", "8m", 0.25, 0.25, 0.2333], ["Al", "2d", 0, 0, 0.5], ["Cl", "4i", 0, 0.2486, 0], ["Cl", "4j", 0, 0.2306, 0.5], ["Cl", "8o", 0.2277, 0, 0.2715]], "relaxed_in": "r²SCAN", "starting_structure": "a calculated one, made by putting other elements into a structure from the Materials Project or the Crystallography Open Database and relaxing it with the learned potential PET-OMat"}, "values": {"mean_charges_e": {"Li": 0.91, "Al": 2.47, "Cl": -0.88}, "mean_basin_volumes_Å3": {"Li": 3.6, "Al": 4.2, "Cl": 30.2}}, "ground_state": {"method": "r²SCAN", "program": "our DFT code", "energy_above_hull_meV_per_atom": 8, "magnetic_order": "none"}, "run_times": {"this_property": ["Our DFT code, r²SCAN single point with Bader charges (14 atoms, 144 k-points): 20 s on 4 vCPUs (Intel Xeon)."]}}